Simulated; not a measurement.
{"formula": "C7H8BNO2", "space_group": "P2_12_12_1", "property": "band gap", "method": {"name": "HSE06, without phonons or spin–orbit coupling, but for the values that name the coupling", "program": "dft"}, "notes": ["HSE06's band edges were sought on its k-mesh, at points where the ground state's bands lie at or near their edges, and where its own levels pointed to a narrower gap. So a place that symmetry doesn't fix is usually taken from those bands, and is only rough.", "Coordinates of k are in the reciprocal axes of the conventional cell."], "structure": {"cell": {"a": 7.558, "b": 7.991, "c": 11.138}, "sites": [["C", "4a", 0.0155, 0.1005, 0.4554], ["C", "4a", 0.0762, 0.9396, 0.4826], ["C", "4a", 0.104, 0.2314, 0.5111], ["C", "4a", 0.1858, 0.5446, 0.7606], ["C", "4a", 0.2077, 0.9463, 0.1159], ["C", "4a", 0.2127, 0.9153, 0.5645], ["C", "4a", 0.2444, 0.6084, 0.3281], ["H", "4a", 0.0141, 0.8329, 0.4398], ["H", "4a", 0.0426, 0.5598, 0.7696], ["H", "4a", 0.0683, 0.3614, 0.4983], ["H", "4a", 0.1016, 0.9571, 0.181], ["H", "4a", 0.1549, 0.2921, 0.8308], ["H", "4a", 0.2034, 0.5821, 0.4202], ["H", "4a", 0.2511, 0.6601, 0.7908], ["H", "4a", 0.2557, 0.7906, 0.5892], ["B", "4a", 0.148, 0.627, 0.1361], ["O", "4a", 0.096, 0.661, 0.2585], ["O", "4a", 0.2312, 0.5137, 0.6383], ["N", "4a", 0.2399, 0.2092, 0.5871]], "relaxed_in": "r²SCAN+rVV10", "starting_structure": "a measured one from the Crystallography Open Database"}, "values": {"band_gap_eV": 4.67, "gap_type": "indirect", "valence_top_at": "zone-boundary point k = (0, 0.5, 0)", "conduction_bottom_at": "Γ", "least_direct_gap_eV": 4.71, "least_direct_gap_at": "near k = (0, 0.08, 0)", "band_gap_with_spin_orbit_eV": 4.67}, "ground_state": {"method": "r²SCAN+rVV10", "program": "dft", "energy_above_hull_meV_per_atom": 246, "band_gap_eV": 3.47, "magnetic_order": "none"}, "notes_on_the_results": {"notes": ["Spin–orbit coupling doesn't change the gap in r²SCAN on this structure, and so is taken not to change HSE06's."], "on_the_method": {"known_error": "In our tests on crystals other than halides to which it gave 4 to 6 eV, HSE06 missed 14 measured band gaps by 0.4 eV on average, nearly always too narrow, and 28 edges of absorption by as much, either way."}}, "run_times": {"this_property": ["HSE06 single point with band energies (76 atoms, 8 k-points, bands at 5 k-points): 2.0 min on 16 vCPUs (AMD EPYC).", "r²SCAN single point, 2 runs (76 atoms): 16 s (18 k-points) and 28 s (72 k-points) on 16 vCPUs (AMD EPYC).", "r²SCAN single point with band energies, 3 runs (76 atoms, 18 k-points): from 29 s (bands at 13 k-points) to 54 s (bands at 55 k-points) on 16 vCPUs (AMD EPYC), summing to 1.9 min.", "r²SCAN+SOC single point with band energies (76 atoms, 18 k-points, with a search for the band edges over many further k-points): 4.5 min on 16 vCPUs (AMD EPYC).", "Together these used 2.4 vCPU-hours.", "Of these, the runs added for a study of the band edges with spin–orbit coupling (methods run: r²SCAN, r²SCAN+SOC) used 1.9 vCPU-hours.", "A calculation may also rest on runs that weren't added for it."]}}